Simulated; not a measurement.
{"formula": "Cu3VSe2S2", "space_group": "Cmm2", "property": "piezoelectric response", "method": {"name": "r²SCAN, from the Berry phases and stresses of strained cells, the Born charges and the vibrations at Γ, at 0 K", "program": "dft", "known_error": "In our tests of r²SCAN on three crystals like wurtzite, d₃₃ was 2 to 20% from the measured one, and a soft crystal's coefficients, or those whose electrons' and atoms' parts largely cancel, can be much further off."}, "notes": ["The coefficients are the independent ones of one domain, in Voigt's notation, with x along a and y in the plane of a and b. e is for a held strain, and d for a free crystal. Both change sign in the inverted crystal.", "The remaining notes are on the crystal's structure and ground state.", "r²SCAN puts Cu's and Ag's filled d levels too high, so such a compound's gap is typically 0.6 to 1.1 eV too narrow, and can close."], "values": {"largest_longitudinal_e_C_per_m2": 0.15, "largest_longitudinal_d_pC_per_N": 3.5, "largest_shear_d_pC_per_N": 6.6, "size_of_hydrostatic_d_pC_per_N": 0.4, "largest_longitudinal_g_mV_m_per_N": 51.3, "largest_thickness_coupling_k2_percent": 0.5, "largest_shear_thickness_coupling_k2_percent": 1.3, "largest_clamped_film_e31f_C_per_m2": 0.17, "largest_harvesting_figure_GPa": 0.4, "e_C_per_m2": {"e15": 0.1, "e24": -0.14, "e31": 0.08, "e32": -0.13, "e33": 0.02}, "d_pC_per_N": {"d15": 4.9, "d24": -6.6, "d31": 1.9, "d32": -2.7, "d33": 0.4}, "elastic_constants_GPa": {"C11": 83.0, "C12": 33.3, "C13": 20.0, "C22": 74.1, "C23": 20.2, "C33": 88.6, "C44": 20.7, "C55": 20.4, "C66": 34.6}}, "structure": {"cell": {"a": 7.615, "b": 7.886, "c": 5.475}, "sites": [["Cu", "2a", 0, 0, 0], ["Cu", "4c", 0.25, 0.25, 0.4821], ["V", "2a", 0, 0, 0.4928], ["Se", "4d", 0.2524, 0, 0.7372], ["S", "4e", 0, 0.2274, 0.258]], "relaxed_in": "r²SCAN", "starting_structure": "a calculated one from the Materials Project"}, "ground_state": {"method": "r²SCAN", "program": "dft", "energy_above_hull_meV_per_atom": 0, "magnetic_order": "none"}, "notes_on_the_results": {"notes": ["The longitudinal e is largest in size along (x, y, z) = (0.00, 0.82, 0.57), at −0.15 C/m². Of that, +0.17 comes from the electrons with the atoms held, and −0.32 from the atoms' shifts.", "A plate's most nearly longitudinal thickness vibration has a coupling k² of up to 0.5%, with the plate's normal along (x, y, z) = (0.00, 0.82, 0.57). Along it, the static permittivity with the cell held is 7.7, and the stiffness against stretching is 70 GPa. A shear thickness vibration's k² is up to 1.3%, with the normal along b. Its motion is along (x, y, z) = (0.00, 0.00, 1.00), with an e of 0.14 C/m² in size and a stiffness at zero field of 20.7 GPa. The static permittivity along that normal is 7.7.", "In a film that its substrate holds in the plane, the transverse coefficient e₃₁,f, which is the charge on its faces for a stretch in the plane, is up to 0.17 C/m² in size, with the film's normal along (x, y, z) = (0.24, 0.88, 0.42). With that normal, e₃₁,f is +0.17 C/m² for a stretch along (x, y, z) = (0.34, −0.48, 0.81), against +0.06 for one across that. Of the +0.17, −0.17 comes from the electrons with the atoms held, and +0.34 from the atoms' shifts, to which the vibration at 440 cm⁻¹ (49% S and 49% V, by kinetic energy) gives +0.19. The harvesting figure e₃₁,f²/ε is up to 0.40 GPa, with the normal along (x, y, z) = (0.23, 0.88, 0.42), where the film's relative permittivity is 7.7.", "In size, the largest longitudinal d is 3.5 pC/N, along (x, y, z) = (0.00, 0.82, 0.57). The largest voltage coefficient g of a plate with electrodes on its faces, which is d over the free crystal's permittivity, both along its normal, is 51.3 mV m/N, along (x, y, z) = (0.00, 0.82, 0.57). The largest shear coefficient of any cut is 6.6 pC/N in size, with the field along b, and the shear in a plane that contains the field. The hydrostatic coefficient, which is the polarisation that an equal pressure on all sides gives, is 0.4 pC/N in size. For a field along the polar axis, in whichever sense gives the larger result, the least of the three principal strain coefficients is −1.9 pC/N."]}, "run_times": {"this_property": ["r²SCAN DFPT Γ-point phonons, permittivity and Born charges with their ground state (8 atoms, 128 k-points, further k-points of its own for the field's response): 32 s on 16 vCPUs (AMD EPYC).", "r²SCAN single point with Berry-phase polarisation, 7 runs (8 atoms, 6×6×6 k-mesh): 25 to 38 s each on 4 vCPUs (AMD EPYC), summing to 3.7 min.", "Together these used 23 vCPU-minutes."]}}